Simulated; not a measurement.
{"formula": "NiAl3", "space_group": "P4_2/n", "property": "orbital make-up of the electronic states", "method": {"name": "r²SCAN, with Löwdin's projections of the states", "program": "our DFT code", "known_error": "In our tests on 61 crystals, our DFT code and VASP agreed within 0.05 eV on a centre and 1 point on a share nine times in ten, but another choice of orbitals often changes a share by 10 to 60% of itself, and typically moves a centre by 0.1 eV, or by 0.3 for an early metal's d and 0.7 for a metal's p."}, "notes": ["Our DFT code projects the states on free atoms' orbitals, made orthogonal by Löwdin's method, and our own script averages over energy, so counts and shares are approximate.", "A shell's centre is the mean energy of the middle 80% of its filled states, over all its element's atoms, and its marks are the means around their 10% and 90% points. Its count includes its share of the bonds, so a formally empty shell has one too.", "Energies are from the Fermi level, and states are counted down to −12 eV, or −17 for Al 3p. A shell may have gaps between its marks, so its centre is a mean and needn't be a level. Weight in a distant band can pull a mark far out, and the centre too.", "Densities of states are of both spins, and are converged to about 5%, except beside narrow peaks and in dips. Those at the Fermi level are averaged over about 0.1 eV, so beside a steep edge they take in its tail.", "The rest of the states lies in shells that aren't named, such as most elements' outer s, or in no orbital, as between the atoms. Most metals' empty p shells aren't projected on, so their neighbours' counts and shares take in part of that weight."], "caution": "The crystal's structure or ground state is in some doubt; see the notes after the results.", "structure": {"origin_choice": 2, "cell": {"a": 9.73, "c": 4.784}, "sites": [["Ni", "8g", 0.0378, 0.2073, 0.0301], ["Al", "8g", 0.0252, 0.5766, 0.7321], ["Al", "8g", 0.1127, 0.2175, 0.5352], ["Al", "8g", 0.1407, 0.666, 0.2176]], "relaxed_in": "r²SCAN", "starting_structure": "a calculated one from the Open Quantum Materials Database"}, "values": {"filled_shells": {"Ni 3d": {"electrons_per_atom": 8.9, "centre_eV": -2.76, "lower_mark_eV": -4.0, "upper_mark_eV": -1.5}, "Al 3p": {"electrons_per_atom": 2.2, "centre_eV": -4.41, "lower_mark_eV": -8.8, "upper_mark_eV": -0.9}}, "states_at_the_fermi_level_per_eV_per_atom": 0.35, "mean_states_per_eV_per_atom_in_ranges_from_the_fermi_level": {"−1.5 to 0 eV": 0.37, "−0.3 to 0 eV": 0.34, "0 to 0.3 eV": 0.35, "0 to 1.5 eV": 0.32}, "shares_at_the_fermi_level_percent": {"Al 3p": 53, "Ni 3d": 21, "the rest": 26}, "states_at_the_fermi_level_per_eV_per_atom_of_its_element": {"Ni 3d": 0.29, "Al 3p": 0.25}}, "ground_state": {"method": "r²SCAN", "program": "our DFT code", "energy_above_hull_meV_per_atom": 45, "magnetic_order": "none"}, "notes_on_the_results": {"notes": ["Within 1.5 eV of the Fermi level the density of states, per eV and atom and averaged over about 0.1 eV, is highest (0.47) at −1.05 eV. Within 1.5 eV of the Fermi level it is lowest (0.27) at −0.60 eV.", "The remaining notes are on the crystal's structure and ground state.", "The crystal lies 45 meV per atom above another structure of this formula, one from the Materials Project in space group Pnma."]}, "run_times": {"this_property": ["Our DFT code, r²SCAN single point with density of states (32 atoms, 128 k-points, 686-point k-mesh for the density of states): 80 s on 16 vCPUs (Intel Xeon)."]}}